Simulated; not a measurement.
{"formula": "K2Mn(SO4)F3", "space_group": "Pbcn", "property": "magnetic ordering temperature, exchange couplings and magnons", "method": {"name": "r²SCAN+U (U = 1.7 eV on Mn) fit to collinear orders' energies, with a classical Monte Carlo", "program": "The DFT code and UppASD 6.0.2", "known_error": "On oxides and fluorides with a U it was mostly too low, and came within a quarter of the measured ordering temperature for 7 of 9 in our first test but only 1 of 11 in a second, where it gave 0.1 to 2 times the measured one, and it was far too high for a ferromagnetic iodide."}, "notes": ["These values belong to the calculated collinear order, which may well not be the real one, and another order would have others.", "The couplings are from the energies of collinear orders, with the relaxed crystal held. 9 runs were made, in cells of up to 88 atoms. The k-meshes have 8 to 16 points.", "The Curie–Weiss temperature is much rougher than an ordering temperature, and can have the wrong sign where couplings compete.", "A coupling's neighbours are the number of such pairs that an atom of its first site has, on average.", "With the same couplings, quantum spins S would have mean-field and Curie–Weiss temperatures (S + 1)/S times as large as these classical ones.", "With a U the couplings and magnons may still be too strong. Classical spins order too low, which can hide that in the temperature.", "The remaining notes are on the crystal's structure and ground state.", "In our tests on oxides, the gap in r²SCAN with a U missed measured ones by 0.5 eV on average, and was about as often too wide as too narrow.", "r²SCAN+U can choose the wrong magnetic order, or give one to a crystal that really has none."], "caution": "Some of these results are doubtful; see the notes after them.", "structure": {"cell": {"a": 10.744, "b": 8.431, "c": 7.282}, "sites": [["K", "8d", 0.1905, 0.3261, 0.1924], ["Mn", "4a", 0, 0, 0], ["S", "4c", 0, 0.6898, 0.25], ["O", "8d", 0.0617, 0.2046, 0.6095], ["O", "8d", 0.0976, 0.4044, 0.8363], ["F", "4c", 0, 0.1159, 0.25], ["F", "8d", 0.1625, 0.058, 0.9734]], "relaxed_in": "r²SCAN+U (U = 1.7 eV on Mn)", "starting_structure": "a measured one from the Crystallography Open Database"}, "values": {"neel_temperature_K": null, "mean_field_temperature_K": 57, "curie_weiss_temperature_K": -57, "model_keeps_the_order": true, "magnon_bandwidth_meV": 7.3, "fastest_magnon_speed_km_per_s": 4.0, "mean_spins_with_what_they_induce_μB": {"Mn": 4.0}, "chief_couplings": [{"pair": "Mn–Mn", "distance_Å": 3.64, "neighbours": 2, "spins": "opposed", "J_meV": -7.32}, {"pair": "Mn–Mn", "distance_Å": 7.28, "neighbours": 2, "spins": "parallel", "J_meV": -0.01}]}, "ground_state": {"method": "r²SCAN+U", "program": "dft", "energy_above_hull_meV_per_atom": 0, "magnetic_order": "antiferromagnetic"}, "notes_on_the_results": {"notes": ["They are fitted to E = −Σ J e·e over pairs of unit vectors, so a positive J favours parallel spins. There are 3 couplings, out to 7.3 Å, which take in those of longer bonds. Of the couplings, 1 is too small to tell from none, and taken as none. The fit misses the energies by 0.01 meV per spin, where those energies span 15 meV per spin.", "All of one atom's couplings add up to: Mn +14.6 meV. In such a sum each counts as positive where it favours this order. In the model, parallel spins lie 15 meV per spin above this order, with the structure held.", "In the model this order is stable against every small turn, so no spiral, canting or other order lies lower.", "In a classical Monte Carlo (UppASD) it orders at 1.6 K, against 57 K in mean field. Its couplings of over a twentieth of the strongest join the spins only into chains. The Monte Carlo's figure then rests on what little holds the order together, and on the shape of the sample that was simulated, so it isn't given as a value. Whether and where the real crystal orders would also depend on quantum fluctuations and on the anisotropy, which is left out.", "The magnons are from linear spin-wave theory without anisotropy. The long waves' speed in the slowest direction couldn't be settled."]}, "run_times": {"this_property": ["r²SCAN+U single point, 9 runs (spin-polarised): from 27 s (44 atoms, 16 k-points) to 55 s (88 atoms, 8 k-points) on 16 vCPUs (Intel Xeon), summing to 6.3 min.", "UppASD, classical Heisenberg Monte Carlo temperature scan with the model's ground state and spin waves (4 spins and 8 couplings per cell, supercells of some thousands of spins): 19 s on 16 vCPUs (AMD EPYC).", "Together these used 1.8 vCPU-hours."]}}